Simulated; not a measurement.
{"formula": "Sc2Rh12P7", "space_group": "P-6", "property": "optical response and colour of a metal", "method": {"name": "r²SCAN", "program": "dft", "known_error": "In our tests on 21 metals, its reflectance near 633 nm missed the measured one by 4 percentage points in the median, but by 19 to 28 in copper, TiN and AuAl₂, and in an earlier test by 38 in VN."}, "notes": ["The spectrum is that of independent particles, without local fields or spin–orbit coupling. The free electrons' damping isn't calculated, but taken as 0.1 eV. The transitions between bands are smeared by 0.1 eV, and their lifetimes, which would smooth peaks and dips, are left out.", "A reflectance is a flat surface's at normal incidence, and the colour is that of its mirror reflection in daylight. They and ε are means over polarisations. The film is free-standing and has that mean ε, and the sunlight is AM1.5G. The sphere is far smaller than the wavelength, and a value for a range is a mean over photon energy.", "The lowest plasmon is taken as the first energy at which ε₁ rises through zero with an ε₂ under 2, or under 5 if that zero is sharp. The strongest peak of energy loss can lie far higher. Over 8 eV ε₁ often grazes zero, so the plasmon can be many eV wide, and another zero could have counted. Its energy hasn't been tested against measurement."], "values": {"unscreened_plasma_energy_of_free_electrons_eV": 2.23, "least_unscreened_plasma_energy_over_polarisations_eV": 1.85, "polarisation_of_plasmon_and_onset": "along c", "lowest_plasmon_eV": 21.4, "interband_onset_eV": null, "reflectance_percent": {"450 nm": 49, "550 nm": 49, "633 nm": 50, "650 nm": 50}, "permittivity_at_633_nm": {"ε1": 7.2, "ε2": 21}, "interband_ε2": {"0.5 eV": 41, "0.75 eV": 29, "1 eV": 23, "1.25 eV": 21, "1.5 eV": 20, "2 eV": 20, "3 eV": 15, "5 eV": 9.4}, "colour_CIELAB": {"L*": 76, "a*": -1, "b*": 0, "C*": 1}, "sunlight_absorbed_by_an_opaque_piece_percent": 48, "daylight_through_a_10_nm_film_percent": 22, "width_of_hyperbolic_range_eV": 0.0, "absorption_of_a_small_sphere_in_water_um2_per_um3": {"400 to 700 nm": 12, "700 to 1350 nm": 5.1}, "mean_interband_ε2_from_800_to_2500_nm": 26}, "structure": {"cell": {"a": 9.546, "c": 3.744}, "sites": [["Sc", "1a", 0, 0, 0], ["Sc", "1d", "1/3", "2/3", 0.5], ["Rh", "3j", 0.1213, 0.4054, 0], ["Rh", "3j", 0.3974, 0.219, 0], ["Rh", "3k", 0.0481, 0.7896, 0.5], ["Rh", "3k", 0.5176, 0.0695, 0.5], ["P", "1e", "2/3", "1/3", 0], ["P", "3j", 0.0761, 0.619, 0], ["P", "3k", 0.2601, 0.0459, 0.5]], "relaxed_in": "r²SCAN", "starting_structure": "a guess, made by putting other elements into another crystal's structure, and relaxing or resizing it with learned potentials"}, "ground_state": {"method": "r²SCAN", "program": "dft", "energy_above_hull_meV_per_atom": 38, "magnetic_order": "none"}, "notes_on_the_results": {"notes": ["The free electrons' plasma energy is 2.23 eV (1.8 across c and 2.8 along c). The plasmon is given for light polarised along c, where the crystal conducts best. That polarisation's ε₁ first rises through zero at 1.07 eV, but with an ε₂ of 20 that is too damped to count as a plasmon. The lowest zero that is sharp, or has little loss, is the plasmon at 21.40 eV.", "For light polarised along c, the ε₂ of the transitions between bands is already over 1 at 0.3 eV, the lowest energy that is looked at, so no onset is given. A clear window, in which it stays under 1 just above the plasmon, is looked for only where the plasmon lies under 5 eV.", "At 633 nm, depending on the polarisation, it reflects 53% across c and 44% along c, a contrast of 9 points.", "The absorption of a small sphere of it in water has no strong, clear peak between 0.5 and 5 eV, but rises to 51 μm² per μm³ by 5 eV. The sphere's plasmon needs ε₁ near −3.5 and a small ε₂.", "From 6.09 eV to 7.11 eV, ε₁ is negative for one polarisation and positive for another, and that is the widest of several such stretches. But to count as hyperbolic it has to be larger in size than ε₂ in both, and no such range is 0.05 eV wide. Within that stretch it comes nearest at 6.44 eV, where ε is −1.2 + 6.4i across c and 1.0 + 5.6i along c."]}, "run_times": {"this_property": ["r²SCAN single point with independent-particle optics (21 atoms, 300 k-points, 292 bands, k·p interpolation between the k-points): 58 s on 16 vCPUs (AMD EPYC)."]}}